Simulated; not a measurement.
{"series": "Decomposition of MF3 in the gas", "what_changes": "the metal M", "about": "These values are gathered from the members' own records, and the series may have further members that aren't given here. A pair of members is compared in the methods that have both. The methods disagree on it if two put it in opposite orders, each by more than any stated margin, and it's otherwise too close to tell if one is within that margin. Signs are counted likewise. A percentage is null where the mean size is within the margin. Agreement between methods doesn't show that they're right.", "quantities": [{"quantity": "log10 of the forward rate per second of the first step of decomposition, or of a ceiling on it, at 300 °C", "methods_and_checks": ["Single points in Gaussian bases in the DFT code, on PBE0-D3(BJ) structures, for the single steps that a search with the learned potential OrbMol-v2 found likeliest. Saddles have transition-state theory's rates, and bonds that break without one a ceiling, from rejoining at every collision. The rates are for 10 Pa of the vapour in 100 Pa of N2, and are forward ones alone, so less is lost where the products rejoin. Surfaces, chains and routes of several steps aren't counted, and can be far faster. Against 5 measured rates of silanes' and aluminium alkyls' eliminations at high pressure, the rates were off by a mean factor of 18.1 in ωB97M-V, 19.8 in PBE0-D3(BJ) and 86.0 in r²SCAN-D4. As free-energy barriers, in ωB97M-V, 8 differences between them of over 0.2 eV (0.68 on average) were 29% off, and 100% had the right sign. So ωB97M-V missed our pass mark (tenfold, with differences under 50% off and 85% right in sign). No transition metal's rate was checked, nor the slowing at low pressure."], "members": [{"member": "AlF3", "note": "In ωB97M-V at 300 °C the fastest is AlF3 → AlF2 + F, which has only a ceiling. It's for single molecules, with no oligomer counted.", "ωB97M-V": -44.4, "PBE0-D3(BJ)": -42.0, "r²SCAN-D4": -43.1, "ωB97M(2)": -43.4, "CCSD(T)": -44.7}, {"member": "TiF3", "note": "In ωB97M-V at 300 °C the fastest is TiF3 → TiF2 + F, which has only a ceiling. It's for single molecules, with no oligomer counted.", "ωB97M-V": -41.1, "PBE0-D3(BJ)": -40.4, "r²SCAN-D4": -42.4, "ωB97M(2)": -41.8, "CCSD(T)": -42.4}, {"member": "ZrF3", "note": "In ωB97M-V at 300 °C the fastest is ZrF3 → ZrF2 + F, which has only a ceiling. It's for single molecules, with no oligomer counted. Its own record has doubts.", "ωB97M-V": -46.7, "PBE0-D3(BJ)": -45.3, "r²SCAN-D4": -46.4, "ωB97M(2)": -46.5, "CCSD(T)": -46.7}, {"member": "NbF3", "note": "In ωB97M-V at 300 °C the fastest is NbF3 → NbF2 + F, which has only a ceiling. It's for single molecules, with no oligomer counted. Its own record has doubts.", "ωB97M-V": -36.3, "PBE0-D3(BJ)": -35.1, "r²SCAN-D4": -36.5, "ωB97M(2)": -35.6, "CCSD(T)": -35.4}, {"member": "MoF3", "note": "In ωB97M-V at 300 °C the fastest is MoF3 → MoF2 + F, which has only a ceiling. It's for single molecules, with no oligomer counted.", "ωB97M-V": -34.0, "PBE0-D3(BJ)": -33.0, "r²SCAN-D4": -34.2, "ωB97M(2)": -34.0, "CCSD(T)": -33.4}, {"member": "RuF3", "note": "In ωB97M-V at 300 °C the fastest is RuF3 → RuF2 + F, which has only a ceiling. It's for single molecules, with no oligomer counted. Its own record has doubts.", "ωB97M-V": -15.5, "PBE0-D3(BJ)": -15.2, "r²SCAN-D4": -18.0, "ωB97M(2)": -15.6, "CCSD(T)": -14.3}, {"member": "RhF3", "note": "In ωB97M-V at 300 °C the fastest is RhF3 → RhF2 + F, which has only a ceiling. It's for single molecules, with no oligomer counted. Its own record has doubts.", "ωB97M-V": -8.8, "PBE0-D3(BJ)": -9.8, "r²SCAN-D4": -14.3, "ωB97M(2)": -10.0, "CCSD(T)": -9.2}, {"member": "HfF3", "note": "In ωB97M-V at 300 °C the fastest is HfF3 → HfF2 + F, which has only a ceiling. It's for single molecules, with no oligomer counted.", "ωB97M-V": -43.6, "PBE0-D3(BJ)": -44.6, "r²SCAN-D4": -46.7, "ωB97M(2)": -44.0, "CCSD(T)": -43.9}, {"member": "TaF3", "note": "In ωB97M-V at 300 °C the fastest is TaF3 → TaF2 + F, which has only a ceiling. It's for single molecules, with no oligomer counted. Its own record has doubts.", "ωB97M-V": -43.4, "PBE0-D3(BJ)": -40.3, "r²SCAN-D4": -41.8, "ωB97M(2)": -42.6, "CCSD(T)": -43.3}, {"member": "WF3", "note": "In ωB97M-V at 300 °C the fastest is WF3 → WF2 + F, which has only a ceiling. It's for single molecules, with no oligomer counted. Its own record has doubts.", "ωB97M-V": -32.8, "PBE0-D3(BJ)": -35.3, "r²SCAN-D4": -38.0, "ωB97M(2)": -33.0, "CCSD(T)": -33.2}, {"member": "IrF3", "note": "In ωB97M-V at 300 °C the fastest is IrF3 → IrF2 + F, which has only a ceiling. It's for single molecules, with no oligomer counted. Its own record has doubts.", "ωB97M-V": -13.8, "PBE0-D3(BJ)": -14.6, "r²SCAN-D4": -16.6, "ωB97M(2)": -14.6, "CCSD(T)": -13.8}, {"member": "PtF3", "note": "In ωB97M-V at 300 °C the fastest is PtF3 → PtF2 + F, which has only a ceiling. It's for single molecules, with no oligomer counted. Its own record has doubts.", "ωB97M-V": -7.9, "PBE0-D3(BJ)": -7.6, "r²SCAN-D4": -9.0, "ωB97M(2)": -8.0, "CCSD(T)": -6.6}], "agreement": {"margin": 0.5, "all methods": {"on_each_member's_sign": {"agree": 12, "disagree": 0}, "on_each_pair's_order": {"agree": 59, "disagree": 4, "too_close_to_tell": 3}}, "PBE0-D3(BJ) against ωB97M-V": {"on_each_member's_sign": {"agree": 12, "disagree": 0}, "on_each_pair's_order": {"agree": 61, "disagree": 2, "too_close_to_tell": 3}, "mean_difference": 0.425, "mean_absolute_difference_as_percent_of_the_mean_size": 4.3, "mean_absolute_difference_in_changes_between_members_as_percent_of_their_mean_size": 10.8}, "r²SCAN-D4 against ωB97M-V": {"on_each_member's_sign": {"agree": 12, "disagree": 0}, "on_each_pair's_order": {"agree": 60, "disagree": 4, "too_close_to_tell": 2}, "mean_difference": -1.56, "mean_absolute_difference_as_percent_of_the_mean_size": 6.8, "mean_absolute_difference_in_changes_between_members_as_percent_of_their_mean_size": 16.1}, "ωB97M(2) against ωB97M-V": {"on_each_member's_sign": {"agree": 12, "disagree": 0}, "on_each_pair's_order": {"agree": 64, "disagree": 1, "too_close_to_tell": 1}, "mean_difference": -0.0667, "mean_absolute_difference_as_percent_of_the_mean_size": 1.7, "mean_absolute_difference_in_changes_between_members_as_percent_of_their_mean_size": 4.6}, "CCSD(T) against ωB97M-V": {"on_each_member's_sign": {"agree": 12, "disagree": 0}, "on_each_pair's_order": {"agree": 63, "disagree": 0, "too_close_to_tell": 3}, "mean_difference": 0.117, "mean_absolute_difference_as_percent_of_the_mean_size": 1.8, "mean_absolute_difference_in_changes_between_members_as_percent_of_their_mean_size": 5.1}}}]}